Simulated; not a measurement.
{"formula": "Ag5IO6", "space_group": "R-3c", "property": "an insulator's gap by self-consistent GW, with excitons in the screening", "method": {"name": "QSGW with the vertex, starting from the crystal as relaxed in r²SCAN", "program": "VASP 6.6.1; our DFT code", "as_run": ["QSGW with the vertex, by VASP on top of our DFT code's G₀W₀, on the structure that r²SCAN relaxed in our DFT code, without spin–orbit coupling or phonons. Starting from HSE06, the levels and orbitals are iterated in both G and the screening, first plainly and then with the attraction between electrons and holes in the screening."], "by_quantity": ["band gap, least direct gap: QSGW with the vertex"], "in_general": "Quasiparticle self-consistent GW, with a vertex that adds the attraction between electrons and holes to its screening, and so removes most of plain QSGW's excess. A like method missed measured gaps by 0.3 eV on average over 101 crystals (Großmann and colleagues, 2025). Spin–orbit coupling and phonons, which both narrow gaps, are left out. Our DFT code calculates the first step and VASP the further cycles. Our own scripts extrapolate the first step in plane waves and k-points, add the cycles' change, corrected for their coarse mesh, and interpolate onto denser bands.", "caveats": ["The vertex's step is from 4 k-points, with 98 filled bands and 25 empty ones. The numerical error is about ±0.23 eV, its largest part from the vertex's bands and cycles."]}, "notes": ["QSGW with the vertex, by VASP on top of our DFT code's G₀W₀, on the structure that r²SCAN relaxed in our DFT code, without spin–orbit coupling or phonons. Starting from HSE06, the levels and orbitals are iterated in both G and the screening, first plainly and then with the attraction between electrons and holes in the screening.", "The attraction between electrons and holes makes the electrons screen more strongly, and that is what narrows the gap."], "structure": {"cell": {"a": 5.9, "c": 32.557}, "sites": [["Ag", "12c", 0, 0, 0.1486], ["Ag", "18e", 0.2962, 0, 0.25], ["I", "6b", 0, 0, 0], ["O", "36f", 0.051, 0.2873, 0.4666]], "relaxed_in": "r²SCAN", "starting_structure": "a measured one from the Crystallography Open Database"}, "values": {"band_gap_by_QSGW_with_the_vertex_in_eV": 1.89, "least_direct_gap_by_QSGW_with_the_vertex_in_eV": 1.95}, "notes_on_the_results": {"notes": ["Band gap by QSGW with the vertex: 1.89 eV, indirect, from the zone-boundary point k = (0, 0.5, 1) to Γ. The least direct gap is 1.95 eV, at Γ. Other k-points, in another valley or along a flat band, lie so near an edge in energy that whether the gap is direct is too close to tell. Taken at face value, the valence band is 0.02 eV lower at a point near k = (0.01, 0.33, 0.09) than at the zone-boundary point k = (0, 0.5, 1). Here k is in the reciprocal axes of the conventional cell.", "Between the two edge states HSE06 gives a gap of 1.10 eV, one step of GW from it gives 1.61, QSGW gives 2.15 and QSGW with the vertex gives 1.89.", "Spin–orbit coupling changes r²SCAN's gap by under 0.02 eV, which isn't included."], "on_the_method": {"uncertainty_of_the_calculation": {"band gap": "0.23 eV"}}}, "run_times": {"this_calculation": ["Our DFT code, G₀W₀@HSE06 quasiparticle energies with their ground state (24 atoms, 4 k-points, 891 bands, 100 eV screening cutoff): 2.0 min on 4 vCPUs (Intel Xeon).", "Our DFT code, G₀W₀@HSE06 quasiparticle energies with their ground state, 3 runs (24 atoms): from 36 s (4 k-points, 947 bands, 105 eV screening cutoff) to 91 s (4 k-points, 1,722 bands, 165 eV screening cutoff) on 16 vCPUs, summing to 2.8 min.", "Our DFT code, G₀W₀@HSE06 quasiparticle energies with their ground state (24 atoms, 4 k-points, 3,262 bands, 260 eV screening cutoff): 3.3 min on 60 vCPUs (AMD EPYC).", "Our DFT code, r²SCAN single point with band energies, 3 runs (24 atoms): from 11 s (81 k-points, bands at 4 k-points) to 37 s (49 k-points, bands at 9 k-points) on 4 vCPUs, summing to 61 s.", "Our DFT code, r²SCAN+SOC single point with band energies, 2 runs (24 atoms, 49 k-points): 15 s (bands at 9 k-points) and 55 s (with a search for the band edges over many further k-points) on 16 vCPUs."]}}